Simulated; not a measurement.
{"formula": "Zr0.926Te0.074Se2", "space_group": "P-3m1", "property": "random alloy", "of": {"alloy": "Zr1-xTexSe2", "x": 0.074}, "method": {"name": "r²SCAN+rVV10 on a special quasirandom cell of 81 atoms, at 0 K and without the entropy of mixing; the gap is HSE06's without spin–orbit coupling, self-consistent on one k-point, plus what a dense mesh adds in the end members, and with degenerate band edges averaged", "program": "The DFT code, and icet 4.0 for the arrangement", "known_error": "In our tests on 150 semiconductors to which it gave 1 to 4 eV, HSE06 missed the measured gap by 0.3 eV on average, and was up to about 1 eV too narrow in ionic ones."}, "notes": ["In our tests two codes' mixing energies differed by up to 1.3 meV per atom, which here would be 0.06 eV in the interaction parameter.", "The cell holds only 2 Te atoms, so it is a rough stand-in for a random alloy, above all for the bowing.", "The distances are means over each shared site's 6 nearest atoms.", "The formation energy is relative to ω-Zr (lower in r²SCAN+rVV10 than its usual form), trigonal Te and trigonal Se.", "Coordinates of k are in the reciprocal axes of the conventional cell."], "structure": {"cell": {"a": 3.805, "c": 6.177}, "sites": [[{"Zr": 0.926, "Te": 0.074}, "1a", 0, 0, 0], ["Se", "2d", "1/3", "2/3", 0.2539]], "relaxed_in": "r²SCAN+rVV10", "starting_structure": "one between the relaxed ZrSe2 and TeSe2, both begun in the structure of ZrSe2, which is a calculated one from the Materials Project"}, "values": {"band_gap_eV": 1.15, "band_gap_with_spin_orbit_eV": null, "gap_type": "indirect", "valence_top_at": "near k = (0, 0.09, 0.01)", "conduction_bottom_at": "L", "least_direct_gap_at_the_points_calculated_eV": 1.95, "bowing_at_this_x_eV": -0.26, "end_members_gaps_in_this_structure_eV": {"ZrSe2": 0.96, "TeSe2": 0.33}, "mixing_energy_meV_per_atom": 4.1, "interaction_parameter_eV_per_shared_site": 0.181, "formation_energy_eV_per_atom": -1.45, "density_g_per_cm3": 5.4, "volume_Å3_per_atom": 25.82, "volume_above_vegards_law_percent": 0.3, "mean_nearest_neighbour_distances_Å": {"Zr–Se": 2.69, "Te–Se": 2.76}}, "ground_state": {"method": "r²SCAN+rVV10", "program": "dft", "energy_above_hull_meV_per_atom": 17}, "notes_on_the_results": {"notes": ["The gap with spin–orbit coupling has no value, since an end member's gap in r²SCAN+rVV10 is too narrow for the coupling's change to be told. Taken as it stands, the coupling's change of −0.05 eV would give 1.10 eV.", "The bowing is of the gap from near k = (0, 0.09, 0.01) to L, which is 0.98 eV in ZrSe2 and 2.92 in TeSe2.", "Among measured and predicted phases the hull is of ZrSe2 (P-3m1), ZrSe3 (P2_1/m) and Te, and lies 13 meV per atom below the end members in this structure, from which the mixing energy is taken.", "The structure is the supercell's average, in ZrSe2's symmetry, and the atoms lie up to 0.08 Å from its sites. A learned potential took the relaxation's first steps, and DFT finished it."]}, "run_times": {"this_property": ["r²SCAN+rVV10 single point, 2 runs (3 atoms): 4 s (144 k-points, spin-polarised) and 4 s (576 k-points) on 4 vCPUs (Intel Xeon).", "r²SCAN+rVV10 relaxation, 2 runs (3 atoms): 7 s (576 k-points, 2 steps) and 8 s (288 k-points, 7 steps) on 4 vCPUs (Intel Xeon).", "r²SCAN+rVV10 single point with band energies, 3 runs (3 atoms, 320 k-points): from 3 s (bands at 12 k-points) to 7 s (bands at 190 k-points) on 4 vCPUs (Intel Xeon), summing to 14 s.", "The learned potential PET-MAD, first guess at the structure, which DFT may not use (3 atoms): 13 s on 4 vCPUs (AMD EPYC).", "r²SCAN+rVV10 single point, 4 runs (3 atoms): from 9 s (196 k-points, spin-polarised) to 12 s (216 k-points) on 4 vCPUs (Intel Xeon), summing to 42 s.", "r²SCAN+rVV10 relaxation, 4 runs (3 atoms): from 5 s (144 k-points, 4 steps) to 18 s (243 k-points, 7 steps) on 4 vCPUs, summing to 47 s.", "r²SCAN+rVV10 relaxation (81 atoms, 2×2×2 k-mesh, 7 steps): 3.5 min on 16 vCPUs (Intel Xeon).", "r²SCAN+rVV10 single point with band energies, 5 runs (3 atoms): from 5 s (320 k-points, bands at 3 k-points) to 9 s (320 k-points, bands at 190 k-points) on 4 vCPUs, summing to 35 s.", "r²SCAN+rVV10 single point with band energies (81 atoms, 1 k-point, bands at 11 k-points): 2.0 min on 16 vCPUs (Intel Xeon).", "The learned potential PET-MAD, relaxations of the shaken end members, with the choice of their supercell (81 atoms): 71 s on 4 vCPUs (AMD EPYC).", "HSE06 single point with band energies, 4 runs (3 atoms, bands at 8 k-points): from 13 s (27 k-points) to 33 s (240 k-points) on 16 vCPUs (Intel Xeon), summing to 87 s.", "icet and the learned potential PET-MAD, search for a special quasirandom structure, and its relaxation to start DFT from (81 atoms): 40 s on 4 vCPUs (Intel Xeon).", "r²SCAN+rVV10+SOC single point with band energies, 2 runs (3 atoms, 27 k-points, bands at 8 k-points): 12 to 13 s each on 4 vCPUs (Intel Xeon).", "HSE06 single point with unfolded bands (81 atoms, 1 k-point, bands at 5 k-points): 62 min on 32 vCPUs (Intel Xeon).", "Together these used 35 vCPU-hours.", "Its runs, timed or not, include those on its pure end members."]}}